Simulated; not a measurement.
{"formula": "Cr3Pd12Zn", "space_group": "P4/mmm", "property": "orbital make-up of the electronic states", "method": {"name": "r²SCAN, with Löwdin's projections of the states", "program": "our DFT code", "known_error": "In our tests on 61 crystals, our DFT code and VASP agreed within 0.05 eV on a centre and 1 point on a share nine times in ten, but another choice of orbitals often changes a share by 10 to 60% of itself, and typically moves a centre by 0.1 eV, or by 0.3 for an early metal's d and 0.7 for a metal's p."}, "notes": ["Our DFT code projects the states on free atoms' orbitals, made orthogonal by Löwdin's method, and our own script averages over energy, so counts and shares are approximate.", "A shell's centre is the mean energy of the middle 80% of its filled states, over all its element's atoms, and its marks are the means around their 10% and 90% points. Its count includes its share of the bonds, so a formally empty shell has one too.", "In our tests against measurement (in arXiv:1505.05245 and arXiv:2007.11150), r²SCAN put the d states of Zn and Cd 1.6 to 3.2 eV too high.", "Energies are from the Fermi level, and states are counted down to −12 eV, or −17 for Cr 3d and Zn 3d. A shell may have gaps between its marks, so its centre is a mean and needn't be a level. Weight in a distant band can pull a mark far out, and the centre too.", "Densities of states are of both spins, and are converged to about 5%, except beside narrow peaks and in dips. Those at the Fermi level are averaged over about 0.1 eV, so beside a steep edge they take in its tail.", "The rest of the states lies in shells that aren't named, such as most elements' outer s, or in no orbital, as between the atoms. Most metals' empty p shells aren't projected on, so their neighbours' counts and shares take in part of that weight.", "The remaining notes are on the crystal's structure and ground state.", "r²SCAN puts the magnetic metals Cr, Fe and Co too low in energy beside many of their compounds, so one that has been made can seem unstable, most of all where that element is among its competing phases.", "r²SCAN can give a metal moments that are too large, or that the real one lacks, and can choose the wrong order."], "values": {"filled_shells": {"Cr 3d": {"electrons_per_atom": 4.8, "centre_eV": -1.85, "lower_mark_eV": -4.4, "upper_mark_eV": -0.3}, "Pd 4d": {"electrons_per_atom": 9.3, "centre_eV": -2.77, "lower_mark_eV": -4.7, "upper_mark_eV": -0.7}, "Zn 3d": {"electrons_per_atom": 10.0, "centre_eV": -6.99, "lower_mark_eV": -7.1, "upper_mark_eV": -6.4}}, "states_at_the_fermi_level_per_eV_per_atom": 1.22, "mean_states_per_eV_per_atom_in_ranges_from_the_fermi_level": {"−1.5 to 0 eV": 1.37, "−0.3 to 0 eV": 1.4, "0 to 0.3 eV": 0.81, "0 to 1.5 eV": 0.42}, "shares_at_the_fermi_level_percent": {"Pd 4d": 68, "Cr 3d": 25, "the rest": 8}, "states_at_the_fermi_level_per_eV_per_atom_of_its_element": {"Cr 3d": 1.59, "Pd 4d": 1.1, "Zn 3d": 0.008}}, "structure": {"cell": {"a": 3.89, "c": 15.512}, "sites": [["Cr", "1a", 0, 0, 0], ["Cr", "2g", 0, 0, 0.2508], ["Pd", "1c", 0.5, 0.5, 0], ["Pd", "1d", 0.5, 0.5, 0.5], ["Pd", "2h", 0.5, 0.5, 0.2504], ["Pd", "4i", 0, 0.5, 0.1256], ["Pd", "4i", 0, 0.5, 0.3754], ["Zn", "1b", 0, 0, 0.5]], "relaxed_in": "r²SCAN", "starting_structure": "a calculated one from the Alexandria database"}, "ground_state": {"method": "r²SCAN", "program": "our DFT code", "energy_above_hull_meV_per_atom": 7, "magnetic_order": "antiferromagnetic"}, "notes_on_the_results": {"notes": ["Within 1.5 eV of the Fermi level the density of states, per eV and atom and averaged over about 0.1 eV, is highest (2.00) at the lower end of that range. Within 1.5 eV of the Fermi level it is lowest (0.16) at the upper end of that range."]}, "run_times": {"this_property": ["Our DFT code, r²SCAN single point with density of states (32 atoms, 7×7×7 k-mesh, 12×12×12 k-mesh for the density of states, spin-polarised): 6.2 min on 16 vCPUs (AMD EPYC)."]}}